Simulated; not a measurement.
{"formula": "Ca6N3ICl2", "space_group": "P-3m1", "property": "effective masses", "method": {"name": "r²SCAN without spin–orbit coupling or phonons, as the bare bands' conductivity masses, averaged over each edge's carriers at 300 K", "program": "The DFT code and BoltzTraP2 26.3.1", "known_error": "In our tests against HSE06 with spin–orbit coupling, r²SCAN's mean masses were 8% off for the electrons of 12 semiconductors and 13% off for the holes of nine, which were mostly too light."}, "notes": ["A carrier's mass is the harmonic mean over directions.", "The distance to the next band is the least at one k-point, among the states within 0.1 eV of the edge.", "Spin–orbit coupling on its heavy atoms can change the masses markedly.", "Spin–orbit coupling splits a degenerate valence top, and can make the holes' density-of-states mass lighter.", "Values are capped at 50 mₑ. A heavier mass is only rough, and the interpolation's noise can make it far too light.", "The remaining notes are on the crystal's structure and ground state.", "The gap in r²SCAN is typically 20 to 30% too narrow, by our tests.", "With spin–orbit coupling a gap in r²SCAN is usually too narrow, so it needn't be nearer the real one than the gap without."], "structure": {"cell": {"a": 3.705, "c": 20.395}, "sites": [["Ca", "2c", 0, 0, 0.2603], ["Ca", "2d", "1/3", "2/3", 0.0594], ["Ca", "2d", "1/3", "2/3", 0.6209], ["N", "1a", 0, 0, 0], ["N", "2d", "1/3", "2/3", 0.3197], ["I", "1b", 0, 0, 0.5], ["Cl", "2d", "1/3", "2/3", 0.8401]], "relaxed_in": "r²SCAN", "starting_structure": "a calculated one, made by putting other elements into a structure from the Materials Project or the Crystallography Open Database and relaxing it with the learned potential PET-OMat"}, "values": {"electron_mass_mₑ": 0.63, "electron_masses_by_direction_mₑ": {"in the ab plane": 0.6, "along c": 0.7}, "electron_density_of_states_mass_mₑ": 1.5, "effective_density_of_conduction_states_at_300_K_per_cm3": 4.4e+19, "conduction_bottom_at": "M", "distance_to_the_next_conduction_band_eV": 0.09, "hole_mass_mₑ": 2.7, "hole_masses_by_direction_mₑ": {"in the ab plane": 1.8, "along c": "over 50"}, "hole_density_of_states_mass_mₑ": 3.6, "effective_density_of_valence_states_at_300_K_per_cm3": 1.7e+20, "valence_top_at": "Γ", "distance_to_the_next_valence_band_eV": 0.0}, "ground_state": {"method": "r²SCAN", "program": "dft", "energy_above_hull_meV_per_atom": 9, "magnetic_order": "none"}, "notes_on_the_results": {"notes": ["Holes, whose edge lies at Γ: 1.81 mₑ in the ab plane and 120 along c, with a harmonic mean of 2.69. Their density-of-states mass, with all bands and valleys, is 3.63 mₑ. Two bands meet at the edge, to within 5 meV."]}, "run_times": {"this_property": ["r²SCAN single point with band energies, 2 runs (12 atoms, 36 k-points): 14 s (bands at 32 k-points) and 28 s (bands at 67 k-points) on 4 vCPUs (Intel Xeon).", "r²SCAN single point with band energies, 4 runs (12 atoms, 36 k-points): from 9 s (bands at 119 k-points) to 26 s (bands at 320 k-points) on 16 vCPUs, summing to 54 s.", "BoltzTraP2, band interpolation and Boltzmann transport (12 atoms, 8 bands, 388 irreducible k-points): 18 s on 4 vCPUs (AMD EPYC).", "Together these used 18 vCPU-minutes."]}}